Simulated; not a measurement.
{"formula": "NaCo2Mo2O10H3", "space_group": "C2/m", "property": "altermagnetism and spin splitting", "method": {"name": "r²SCAN+U (U = 2.3 eV on Co and 2.7 eV on Mo)", "program": "dft", "known_error": "Its classing of a given order agreed with a second analysis for all 137 antiferromagnets in our tests, so it is as sure as the calculated order and structure."}, "notes": ["The remaining notes are on the crystal's structure and ground state.", "In our tests on oxides, the gap in r²SCAN with a U missed measured ones by 0.5 eV on average, and was about as often too wide as too narrow.", "r²SCAN+U can choose the wrong magnetic order, or give one to a crystal that really has none."], "structure": {"cell": {"a": 9.272, "b": 6.355, "c": 7.626, "beta": 115.71}, "sites": [["Na", "2a", 0, 0, 0], ["Co", "4f", 0.25, 0.25, 0.5], ["Mo", "4i", 0.4192, 0, 0.212], ["O", "4i", 0.1453, 0, 0.5812], ["O", "4i", 0.2617, 0, 0.9812], ["O", "4i", 0.3307, 0, 0.3832], ["O", "8j", 0.0398, 0.2742, 0.2409], ["H", "2c", 0, 0, 0.5], ["H", "4i", 0.178, 0, 0.7217]], "relaxed_in": "r²SCAN+U (U = 2.3 eV on Co and 2.7 eV on Mo)", "starting_structure": "a calculated one from the Open Quantum Materials Database"}, "values": {"is_altermagnet": false, "largest_spin_moment_within_a_sphere_μB": 2.62, "best_other_order_less_best_altermagnet_meV_per_magnetic_atom": -0.9}, "ground_state": {"method": "r²SCAN+U", "program": "dft", "energy_above_hull_meV_per_atom": 0, "magnetic_order": "antiferromagnetic"}, "notes_on_the_results": {"notes": ["In the calculated order, spins are parallel out to 3.18 Å, and opposed in all of the Co–Co pairs at 4.64 Å and in all at 5.62 Å. The real crystal's pattern can be another.", "It isn't an altermagnet, since a translation takes one spin's atoms to the other's, which makes the two spins' bands the same at every k-point. Of the orders that were searched, the best altermagnet lies 0.9 meV per Co higher. That compares the best order of each sort on the structure and k-points of the search's rougher runs, and so leaves out what each gains by relaxing."]}}